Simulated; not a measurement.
{"formula": "Cs2CrCl5·4H2O", "space_group": "C2/c", "property": "magnetic ground state among collinear orders", "method": {"name": "r²SCAN+U (U = 1 eV on Cr)", "program": "dft", "known_error": "On oxides and halides with a U in our tests, it told rightly whether a magnet has a net moment or is an antiferromagnet in 158 of 184, missed measured ordered moments by 0.3 μB on average, and gave an order to 10 of 11 that really have none. Its competing phases and elements may have used any of our builds. Put on one zero, their energies agreed within 0.13 meV per atom in nine of ten, but about one magnetic run in fifty ended in another state."}, "notes": ["The moments are spins alone, and a site's is that within a sphere whose radius is about 0.4 of its atom's shortest bond.", "In our tests on five chlorides and bromides, the gap in r²SCAN with a U was up to 1.5 eV too narrow."], "caution": "Some of these results are doubtful; see the notes after them.", "values": {"magnetic_order": "ferromagnetic", "kind_of_order_is_decided_in_this_method": false, "net_moment_μB_per_formula_unit": 3.0, "magnetisation_T": 0.096, "site_moments_μB": {"Cr": 2.47}}, "structure": {"cell": {"a": 19.387, "b": 6.084, "c": 14.067, "beta": 118.74}, "sites": [["Cs", "8f", 0.2019, 0.4889, 0.3276], ["Cr", "4a", 0, 0, 0], ["O", "8f", 0.0643, 0.1521, 0.9423], ["O", "8f", 0.0304, 0.2891, 0.4647], ["H", "8f", 0.0138, 0.3264, 0.389], ["H", "8f", 0.0349, 0.233, 0.874], ["H", "8f", 0.0853, 0.3417, 0.5073], ["H", "8f", 0.1055, 0.2553, 0.9919], ["Cl", "4e", 0, 0.5116, 0.25], ["Cl", "8f", 0.1084, 0.0094, 0.6712], ["Cl", "8f", 0.1909, 0.4909, 0.0697]], "relaxed_in": "r²SCAN+U (U = 1 eV on Cr)", "starting_structure": "a calculated one from the Materials Project"}, "ground_state": {"method": "r²SCAN+U", "program": "dft", "energy_above_hull_meV_per_atom": 0}, "notes_on_the_results": {"notes": ["The lowest orders that were compared lie within 1 meV per magnetic atom of each other, so in this method the crystal would order only below about 10 K, if at all, unless other pairs of spins couple more strongly.", "The crystal's relaxation moved far from the starting structure.", "The magnetic order is undecided, since the lowest states are too close to rank with confidence. One of them has opposed spins and no net moment, and the values are for another.", "This is the lowest state found from nine collinear starts. The gap depends on the order: in r²SCAN+U and on the same k-points, another state, with opposed spins and no net moment, has a gap that is 0.08 eV wider."]}}